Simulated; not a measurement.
{"property": "binding of a point defect to a dislocation", "host": "InP", "host_structure": "zinc-blende", "dislocation": "perfect screw dislocation", "burgers_vector": "1/2⟨110⟩, 4.18 Å long", "line": "⟨110⟩", "form": "glide set, reconstructed with a double period, which in r²SCAN lies 0.01 eV/Å above the lowest form found", "defect": "S in place of P", "series": ["Substitutes for P, and its vacancy, at the perfect screw dislocation (glide set) in InP, by defect", "S in place of P at the dislocations of InP, by dislocation"], "definition": "The defect's energy in the perfect crystal less that at its best place found at the core, each over the same cell without it, so that a positive value means attraction. The defect is defined by the atoms added and removed, and may take any shape. The main value has the Fermi level at the middle of each method's own gap, and on each side the charge that HSE06 makes stable there, among those found. The cores' own bands keep their filling.", "cell": "A periodic cell of 576 atoms, 16.7 Å long along the line, has two straight dislocations of opposite sign. Each lies 20 Å from the nearest other, and the cell was strained to cancel its mean stress, except along the line. They were begun undissociated, and the cell is too small for widely split partials. One dislocation takes the defect.", "method": "Plane-wave PAW DFT in our DFT code, at 0 K, with no vibrations or spin–orbit coupling. Every run has a cutoff of 330 eV (the middle of its fade, and below the program's default for many elements) and Gaussian smearing of 0.01 eV. r²SCAN relaxed the structures, at its own lattice. The values in HSE06 and a dielectric-dependent r²SCAN hybrid (10.3% exact exchange, which is 1/ε∞ in r²SCAN) are single points on those. Each supercell's energy follows our DFT code's search for lower electronic states, magnetic ones included. The reference is a perfect supercell of 576 atoms with the same length along the line. Forces are under 0.02 eV/Å, at the k-point (¼, ¼, ¼). Charged cells have Kumagai and Oba's correction, with r²SCAN's static permittivity (a mean of 12.7), and the two cells are aligned by the potential at the atoms farthest from the cores. A charge counts only where our own test finds its carriers bound to the defect, and not spread through the cell or along a core. A carrier that only a hybrid's own relaxation would trap is missed.", "search": "At the core the learned potential PET-MAD made 62 relaxations, from unlike sites and from random leaps. At each charge of the main search another learned potential relaxed 41 starts. DFT relaxed 20 structures: the lowest of those and some sites picked for their strain or bonding, and at other charges its own lowest and some with a bond opened. The perfect crystal was searched likewise, with 4 in DFT.", "known_errors": "This kind of calculation missed its small check against measurements. In Si, r²SCAN binds neutral O 44% and neutral B 90% more strongly than measured, and neutral Au 53% more weakly, though measurements average over sites. A weaker check of sites, mostly against images of nitride alloys, passed with 9 of 10: in eight cases in GaN, AlN and diamond (four from one experiment) r²SCAN puts the solute on the observed side of the core, as its size alone would, and in GaN it picks the dislocation that gathers more Al, but not the one that gathers more Mg. Binding energies in other hosts, and the charge levels, are unchecked. In 15 repeats, a cell with 1.8 times the atoms changed r²SCAN's binding by 0.025 eV (3%) on average, and by up to 0.08 eV (20%) for a charged dopant in GaAs. In 5, a longer line changed it by 0.016 eV (1%) on average. In 29 random cases, two searches from different seeds, one twice as wide and neither with exchanges of atoms, gave main values within 0.05 eV in 25. For a vacancy and an interstitial in SiC they differed by 0.6 and 0.7 eV (19 and 66%). In 6 cases the energy at some charge differed by over 0.1 eV, so the other charges and the levels are less sure. On 67 bindings in 14 semiconductors, r²SCAN in VASP differed by 0.024 eV (2%) on average, and at most by 0.18 eV (43%), for Cu in InP. That leaves out five in which VASP ended in another spin state, and those in which it gave no value. In 58 tests of r²SCAN, PBEsol and RPBE on small cells, these settings gave forces within 0.5% of those at 600 eV with the default cores.", "doubts": ["Some of these results are doubtful; see the notes after them."], "charge": {"at_the_core": 1, "in_the_perfect_crystal": 1}, "binding_energy_eV": {"r²SCAN": 0.36, "HSE06": 0.42, "dielectric-dependent r²SCAN hybrid": 0.43}, "agreement": "All find attraction. They span 0.07 eV, or 17% of their mean size.", "by_charge": {"+1": {"r²SCAN at the core": "3 In at 2.51–2.56 Å, 0.0 μB", "r²SCAN in the perfect crystal": "4 In at 2.65 Å, 0.0 μB", "binding_eV": {"r²SCAN": 0.36, "HSE06": 0.42}}, "0": {"r²SCAN at the core": "3 In at 2.50–2.54 Å, 1.0 μB", "r²SCAN in the perfect crystal": "leaves electrons in a band"}, "−1": {"r²SCAN at the core": "3 In at 2.48–2.52 Å, 0.0 μB", "r²SCAN in the perfect crystal": "leaves electrons in a band"}, "−3": {"r²SCAN at the core": "changes the other dislocation's bonds, probably by passing carriers to it", "r²SCAN in the perfect crystal": "not calculated"}}, "charge_levels": {"about": "Transitions between the charges that count, in eV above the perfect crystal's valence edge, so with no shallow, hydrogen-like ones. HSE06 has only the charges that r²SCAN makes stable in or near its gap, at the core or in the crystal. The core's are given only within the window in which the clean core stays neutral, as judged by the clean array's bands and by opening a bond to trap two carriers.", "r²SCAN": {"crystal's_gap": 1.03, "in_the_perfect_crystal": "none found", "window": [0.25, 0.93], "at_the_core": {"+1/−1": 0.81}, "binding_eV_with_the_Fermi_level_at_the_window's_ends": [0.36, 0.59]}, "HSE06": {"crystal's_gap": 1.36, "in_the_perfect_crystal": "none found", "window": [0.55, 1.25], "at_the_core": {"+1/−1": 1.09}, "binding_eV_with_the_Fermi_level_at_the_window's_ends": [0.42, 0.74]}}, "by_place": {"about": "r²SCAN's binding at each unlike place that it relaxed, with the charge +1 there and in the perfect crystal.", "columns": ["x from the core's middle (Å)", "y", "the clean site's volume (% over the crystal's)", "nearest atoms", "binding (eV)"], "rows": [[0.4, -0.2, -3.9, "3 In at 2.51–2.56 Å", 0.36], [0.3, -0.3, -4.1, "3 In at 2.51–2.57 Å", 0.35], [0.4, -0.4, -3.9, "3 In at 2.50–2.59 Å", 0.35], [-3.7, -0.1, -0.4, "4 In at 2.60–2.71 Å", 0.23], [-1.2, 3.4, 3.9, "4 In at 2.62–2.75 Å", 0.2], [4.0, -0.2, -4.2, "4 In at 2.58–2.71 Å", 0.14], [-10.6, -10.3, 0.0, "4 In at 2.65–2.66 Å", 0.01, "between the dislocations"]]}, "structures_in_r²SCAN": {"about": "Of the main states. Atoms are given in Å from the guest, with z along the line, and at the core y normal to {111}. The crystal's nearest neighbours are 2.56 Å apart. A Löwdin charge depends on its basis, and suits only a comparison of the two places.", "clean_core": {"period_ang": 8.35, "in_8.35_ang_of_line": {"rings_of_3_4_5_or_7_atoms": {"5": 4, "7": 8}, "atoms_without_their_four_usual_neighbours": {"In bonded to 1 In and 3 P": 2, "P bonded to 3 In and 1 P": 2}}, "shortest_and_longest_bonds_ang": {"In–P": [2.52, 2.69], "P–P": [2.26, 2.26], "In–In": [2.95, 2.95]}, "least_and_greatest_bond_angle_deg": [90, 128]}, "at_the_core": {"ang_from_the_core's_middle": 0.4, "clean_site's_Voronoi_volume_percent_over_the_crystal's": -3.9, "clean_site's_neighbours": {"In": 3, "P": 1}, "electron's_potential_energy_at_the_clean_site_over_the_far_atoms'_eV": -0.5, "nearest_atoms": "3 In at 2.51–2.56 Å", "ang_off_its_site": 0.35, "host_atoms_that_moved_over_0.3_bonds": 1, "Lowdin_charge_e": -0.33, "moment_added_to_the_cell_muB": 0.0, "charge_correction_eV": 0.06, "atoms": ["S 0.00 0.00 0.00", "In -1.70 1.09 1.49", "In -0.14 -2.53 0.11", "In 2.22 0.88 0.94", "P 3.38 0.02 -1.21", "P -1.64 3.46 0.36", "In 2.10 0.87 -3.28", "P 1.06 -3.32 -1.98", "P 1.03 -3.26 2.33", "P -4.02 0.09 1.07", "P -2.56 -3.26 -0.40", "In -1.84 1.15 -3.57", "P 2.03 3.36 1.70", "In 0.75 4.27 -0.27", "P 3.34 0.01 3.05", "In 3.47 -2.53 -1.55"]}, "in_the_perfect_crystal": {"nearest_atoms": "4 In at 2.65 Å", "ang_off_its_site": 0.0, "host_atoms_that_moved_over_0.3_bonds": 0, "Lowdin_charge_e": -0.28, "moment_added_to_the_cell_muB": 0.0, "charge_correction_eV": 0.06, "atoms": ["S 0.00 0.00 0.00", "In 2.50 0.88 0.00", "In -1.25 0.88 2.17", "In 0.00 -2.65 0.00", "In -1.25 0.88 -2.17", "P -1.20 3.42 -2.07", "P -3.62 -0.01 2.08", "P -1.20 3.42 2.08", "P -3.62 -0.01 -2.08", "P 1.21 -3.40 -2.10", "P 3.61 -0.01 -2.10", "P 2.40 3.42 0.00", "P -2.42 -3.40 0.00", "P 3.61 -0.01 2.10", "P 1.21 -3.40 2.10", "P 0.01 -0.01 -4.18", "P 0.01 -0.01 4.18"]}}, "notes_on_the_results": {"doubts": ["Atoms over two bonds from the defect moved by up to 0.7 Å, so the core has shifted or been rebuilt, and the value holds for one defect in each 17 Å of line."]}, "run_times": ["r²SCAN relaxation of the host alone in the dipole's cell, with a search for lower electronic states, in our DFT code (576 atoms): 54 s on one H200.", "a search of a defect's sites and shapes, with the learned potential PET-MAD, 2 runs (576 atoms): 176 to 223 s each on 16 vCPUs (AMD EPYC).", "r²SCAN relaxation of the defect in the dipole's cell, with a search for lower electronic states, in our DFT code, 20 runs (576 atoms): 50 to 209 s each on one H100.", "relaxations with a learned potential, and not DFT, 7 runs (576 atoms): 2 to 9 s each on one shared H100.", "r²SCAN relaxation of the host after the guest has left, in the dipole's cell, with a search for lower electronic states, in our DFT code, 2 runs (576 atoms): 61 to 62 s each on one H100.", "HSE06 single point of the defect in the dipole's cell, with a search for lower electronic states, in our DFT code, 2 runs (576 atoms): 131 to 133 s each on one H100.", "HSE06 single point of the host alone in the dipole's cell, with a search for lower electronic states, in our DFT code (576 atoms): 109 s on one H200.", "r²SCAN relaxation of carriers that the clean core traps, in the dipole's cell, with a search for lower electronic states, in our DFT code, 3 runs (576 atoms): 59 to 450 s each on one H200.", "r²SCAN relaxation of carriers that the clean core traps, in the dipole's cell, with a search for lower electronic states, in our DFT code (576 atoms): 65 s on one H100.", "HSE06 single point of carriers that the clean core traps, in the dipole's cell, with a search for lower electronic states, in our DFT code, 2 runs (576 atoms): 107 to 114 s each on one H200.", "dielectric-dependent r²SCAN hybrid single point of the defect in the dipole's cell, with a search for lower electronic states, in our DFT code (576 atoms): 166 s on one H100.", "dielectric-dependent r²SCAN hybrid single point of the host alone in the dipole's cell, with a search for lower electronic states, in our DFT code (576 atoms): 151 s on one H100.", "r²SCAN relaxation of the host alone in the perfect supercell, with a search for lower electronic states, in our DFT code (576 atoms): 46 s on one H100.", "r²SCAN relaxation of the defect in the perfect supercell, with a search for lower electronic states, in our DFT code, 4 runs (576 atoms): 49 to 61 s each on one H100.", "HSE06 single point of the defect in the perfect supercell, with a search for lower electronic states, in our DFT code (576 atoms): 126 s on one H100.", "HSE06 single point of the host alone in the perfect supercell, with a search for lower electronic states, in our DFT code (576 atoms): 111 s on one H200.", "dielectric-dependent r²SCAN hybrid single point of the defect in the perfect supercell, with a search for lower electronic states, in our DFT code (576 atoms): 163 s on one H100.", "dielectric-dependent r²SCAN hybrid single point of the host alone in the perfect supercell, with a search for lower electronic states, in our DFT code (576 atoms): 148 s on one H200."]}